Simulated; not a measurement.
{"formula": "Fr5KH6", "space_group": "C2/m", "property": "relaxed structure and formation energy", "method": {"name": "r²SCAN+rVV10", "program": "dft", "known_error": "On compounds with a large volume per atom in our tests, it missed measured formation enthalpies by 0.06 eV per atom and volumes by 1.7% on average."}, "notes": ["A learned potential took the relaxation's first steps, and DFT finished it. No distortion of lower symmetry was looked for, except any that an order of spins or orbitals brings, so the crystal may be unstable against one.", "The values with spin–orbit coupling rest on a further run, with no atom moved. All the others leave it out.", "The hull is built from a list of measured and predicted phases of these elements, in the same method. Most of those were relaxed by a learned potential and then loosely by DFT, which in a few left the potential's cell as it was.", "The formation energy leaves out zero-point energy, which matters with so much hydrogen.", "A label such as Fr1 counts that element's sites, in the structure's order.", "The formation energy is relative to bcc Fr (a calculated form, as the solid has never been made), bcc K and H₂ molecules.", "Our list of phases has no other structure of this formula, so none was compared.", "Nearly all the compounds of Fr from which the hull is built are copies of like elements' compounds, so a missing competing phase is likelier than usual.", "Francium has no stable isotope, so this crystal is radioactive.", "The gap in r²SCAN+rVV10 is typically 20 to 30% too narrow, by our tests."], "structure": {"cell": {"a": 7.706, "b": 13.326, "c": 7.683, "beta": 109.56}, "sites": [["Fr", "2a", 0, 0, 0], ["Fr", "4g", 0, 0.3301, 0], ["Fr", "4h", 0, 0.1664, 0.5], ["K", "2d", 0, 0.5, 0.5], ["H", "4i", 0.2709, 0, 0.7418], ["H", "8j", 0.2327, 0.3455, 0.7354]], "relaxed_in": "r²SCAN+rVV10", "before_relaxation": {"source": "a guess, made by putting other elements into another crystal's structure, with its cell estimated from like compounds, by learned potentials and a fit to DFT's volumes", "space_group": "C2/m", "cell": {"a": 7.807, "b": 13.521, "c": 7.782, "beta": 109.51}, "sites": [["Fr", "2a", 0, 0, 0], ["Fr", "4g", 0, 0.3323, 0], ["Fr", "4h", 0, 0.1669, 0.5], ["K", "2d", 0, 0.5, 0.5], ["H", "4i", 0.2696, 0, 0.7389], ["H", "8j", 0.2358, 0.3438, 0.738]]}}, "values": {"formation_energy_eV_per_atom": -0.227, "energy_above_hull_meV_per_atom": 13, "band_gap_eV": 2.27, "gap_is_direct": false, "least_direct_gap_eV": 2.29, "density_g_per_cm3": 5.18, "volume_Å3_per_atom": 30.98, "magnetic_order": "none", "formation_energy_with_spin_orbit_eV_per_atom": -0.232, "band_gap_with_spin_orbit_eV": 2.25, "least_direct_gap_with_spin_orbit_eV": 2.27, "dimensions_of_bonding": 3, "is_polar": false, "nearest_neighbours_Å": {"K–H": 2.92, "Fr–H": 3.13}, "neighbours": {"Fr1": "6 H (4 at 3.13 and 2 at 3.33 Å) [FrH₆ octahedron, angles 82 to 98°]", "Fr2": "6 H (4 at 3.14 and 2 at 3.32 Å) [FrH₆ octahedron, angles 82 to 94°]", "Fr3": "6 H (2 at 3.16, 2 at 3.17 and 2 at 3.18 Å) [FrH₆ octahedron, angles 82 to 94°]", "K": "6 H (4 at 2.92 and 2 at 2.96 Å) [KH₆ octahedron]", "H1": "1 K at 2.96 Å and 5 Fr (2 at 3.14, 2 at 3.18 and 1 at 3.33 Å)", "H2": "1 K at 2.92 Å and 5 Fr at 3.13 to 3.32 Å"}, "lowest_mixture_of_other_formulas": [{"formula": "FrH", "space_group": "Fm-3m", "share_of_atoms": 0.833, "formation_energy_eV_per_atom": -0.226, "structure_is_by_analogy": true}, {"formula": "KH", "space_group": "Fm-3m", "share_of_atoms": 0.167, "formation_energy_eV_per_atom": -0.309, "structure_is_from": "the Materials Project"}], "energy_above_that_mixture_meV_per_atom": 13}, "notes_on_the_results": {"notes": ["The relaxed crystal is itself among the listed phases, one built by analogy with a form of Cs₅KH₆.", "No moments survive from a start with parallel spins.", "The band gap is indirect, from the zone-boundary point k = (0, 1, 0) to Γ. The least direct gap lies at Γ. Here k is in the reciprocal axes of the conventional cell."]}, "run_times": {"relaxation_and_ground_state": ["The learned potential PET-MAD, first guess at the structure, which DFT may not use (12 atoms): 7 s on 4 vCPUs (AMD EPYC).", "r²SCAN+rVV10 single point, 2 runs (12 atoms, 3×3×3 k-mesh): 37 s and 1.7 min (spin-polarised) on 4 vCPUs (Intel Xeon).", "r²SCAN+rVV10 single point (12 atoms, 5×5×5 k-mesh): 13 s on 16 vCPUs (Intel Xeon).", "r²SCAN+rVV10 relaxation (12 atoms, 3×3×3 k-mesh, 4 steps): 47 s on 16 vCPUs (Intel Xeon).", "r²SCAN+rVV10 single point with band energies, 2 runs (12 atoms, 3×3×3 k-mesh): 19 s (bands at 72 k-points) and 20 s (bands at 33 k-points) on 16 vCPUs (Intel Xeon).", "r²SCAN+rVV10+SOC single point with band energies (12 atoms, 3×3×3 k-mesh, bands at 8 k-points): 46 s on 16 vCPUs (Intel Xeon).", "Together these used 48 vCPU-minutes."]}}